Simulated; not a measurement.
{"formula": "FeB2", "space_group": "Pmmn", "property": "relaxed structure and formation energy", "method": {"name": "r²SCAN", "program": "dft", "known_error": "On magnetic metals in our tests, it missed measured formation enthalpies by 0.08 eV per atom and volumes by 2% on average. Its competing phases and elements may have used one too. Put on one zero, their energies agreed within 0.13 meV per atom in nine of ten, but about one magnetic run in fifty ended in another state."}, "notes": ["A learned potential took the relaxation's first steps, and DFT finished it. No distortion of lower symmetry was looked for, except any that an order of spins or orbitals brings, so the crystal may be unstable against one.", "The hull is built from a list of measured and predicted phases of these elements, in the same method. Most of those were relaxed by a learned potential and then loosely by DFT, which in a few left the potential's cell as it was.", "In our tests the cohesive energies of 22 transition metals missed by 0.4 eV per atom on average, and a compound carries its elements' errors in proportion.", "The states at the Fermi level are averaged over about 0.1 eV.", "The formation energy is relative to ferromagnetic bcc Fe and α-rhombohedral B.", "r²SCAN puts the magnetic metals Cr, Fe and Co too low in energy beside many of their compounds, so one that has been made can seem unstable, most of all where that element is among its competing phases. In our tests, the formation energies of CoSb, Co₂P, Zr₂Co, HfCo₂, FeGe, FeSi and Cr₃Si lay about 0.1 to 0.2 eV per atom above measured ones, but those of Pt's alloys with Cr or Fe (CrPt₃, FePt, FePt₃ and Fe₃Pt) lay about as far below."], "caution": "Some of these results are doubtful; see the notes after them.", "values": {"formation_energy_eV_per_atom": -0.112, "energy_above_hull_meV_per_atom": 65, "cohesive_energy_eV_per_atom": 5.79, "band_gap_eV": 0.0, "states_at_fermi_level_per_eV_per_atom": 0.18, "unenhanced_sommerfeld_coefficient_mJ_per_K2_per_mol_of_atoms": 0.42, "density_g_per_cm3": 5.65, "volume_Å3_per_atom": 7.59, "magnetic_order": "antiferromagnetic", "kind_of_order_is_decided_in_this_method": true, "net_moment_μB_per_formula_unit": 0.0, "dimensions_of_bonding": 3, "is_polar": false, "nearest_neighbours_Å": {"B–B": 1.79, "Fe–B": 2.04}, "neighbours": {"Fe": "8 B (2 at 2.04, 4 at 2.05 and 2 at 2.10 Å) and 6 Fe (2 at 2.80 and 4 at 2.82 Å)", "B": "3 B (1 at 1.79 and 2 at 1.80 Å) and 4 Fe (1 at 2.04, 2 at 2.05 and 1 at 2.10 Å)"}, "lowest_mixture_of_other_formulas": [{"formula": "FeB", "space_group": "Cmcm", "share_of_atoms": 0.667, "formation_energy_eV_per_atom": -0.265, "structure_is_from": "the Materials Project"}, {"formula": "B", "share_of_atoms": 0.333}], "energy_above_that_mixture_meV_per_atom": 65}, "measured": ["Measured on FeB2 (P6/mmm): volume 8.12 Å³/atom (diffraction)."], "structure": {"origin_choice": 2, "cell": {"a": 2.799, "b": 4.355, "c": 3.737}, "sites": [["Fe", "2a", 0.25, 0.25, 0.1511], ["B", "4e", 0.25, 0.0439, 0.6426]], "relaxed_in": "r²SCAN", "before_relaxation": {"source": "a calculated one from the Alexandria database", "space_group": "Pmmn", "origin_choice": 2, "cell": {"a": 2.779, "b": 4.403, "c": 3.76}, "sites": [["Fe", "2a", 0.25, 0.25, 0.1504], ["B", "4e", 0.25, 0.0462, 0.6429]]}}, "notes_on_the_results": {"notes": ["Another structure of this formula, one from the Materials Project in space group Pnma, lies 25 meV per atom below the crystal. That structure has a formation energy of −0.137 eV per atom and 7.1 Å³ per atom, and is listed with 12 atoms in its primitive cell. On its own mesh of k-points, that structure's gap is 0.5 eV in r²SCAN (a full calculation, which looks between those k-points, may find it up to 1 eV narrower, or closed).", "The relaxed crystal is itself among the listed phases, one built by analogy with a form of RuB₂.", "DFT often gives a metal weak moments that the real one lacks, so this one's may not be real.", "It has no gap, as the valence and conduction bands overlap, by at least 0.64 eV."]}, "run_times": {"relaxation_and_ground_state": ["The learned potential PET-OMat, first guess at the structure, which DFT may not use (6 atoms): 11 s on 4 vCPUs (AMD EPYC).", "r²SCAN single point, 17 runs: from 6 s (6 atoms, 200 k-points, spin-polarised) to 29 s (6 atoms, 1,872 k-points, spin-polarised) on 4 vCPUs (AMD EPYC), summing to 3.5 min.", "r²SCAN single point, 10 runs (12 atoms, spin-polarised): from 7 s (480 k-points, light settings) to 17 s (960 k-points) on 16 vCPUs (AMD EPYC), summing to 92 s.", "r²SCAN relaxation, 2 runs (6 atoms, 7 steps): 14 s (756 k-points) and 15 s (840 k-points) on 4 vCPUs (AMD EPYC).", "r²SCAN relaxation, 4 runs (spin-polarised): from 10 s (12 atoms, 432 k-points, 6 steps) to 23 s (6 atoms, 704 k-points, 8 steps) on 16 vCPUs (AMD EPYC), summing to 67 s.", "r²SCAN single point with band energies, 5 runs (12 atoms, 960 k-points, spin-polarised): from 11 s (bands at 32 k-points) to 21 s (bands at 645 k-points) on 16 vCPUs (AMD EPYC), summing to 80 s.", "Together these used 80 vCPU-minutes."]}}